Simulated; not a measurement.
{"formula": "FePd2", "space_group": "P-3m1", "property": "optical response and colour of a metal", "method": {"name": "r²SCAN", "program": "dft", "known_error": "In our tests on 21 metals, its reflectance near 633 nm missed the measured one by 4 percentage points in the median, but by 19 to 28 in copper, TiN and AuAl₂, and in an earlier test by 38 in VN."}, "notes": ["The spectrum is that of independent particles, without local fields or spin–orbit coupling. The free electrons' damping isn't calculated, but taken as 0.1 eV. The transitions between bands are smeared by 0.1 eV, and their lifetimes, which would smooth peaks and dips, are left out.", "A reflectance is a flat surface's at normal incidence, and the colour is that of its mirror reflection in daylight. They and ε are means over polarisations. The film is free-standing and has that mean ε, and the sunlight is AM1.5G. The sphere is far smaller than the wavelength, and a value for a range is a mean over photon energy. The dip is the lowest clear local minimum from 390 to 750 nm, and its place is only rough.", "These are the figures of the magnetic order that is given, and can change much with that order. The plasma energy and colour can be far off if the moments are false.", "The lowest plasmon is taken as the first energy at which ε₁ rises through zero with an ε₂ under 2, or under 5 if that zero is sharp.", "The remaining notes are on the crystal's structure and ground state.", "r²SCAN puts the magnetic metals Cr, Fe and Co too low in energy beside many of their compounds, so one that has been made can seem unstable, most of all where that element is among its competing phases.", "r²SCAN can give a metal moments that are too large, or that the real one lacks, and can choose the wrong order."], "caution": "The crystal's structure or ground state is in some doubt; see the notes after the results.", "structure": {"cell": {"a": 2.747, "c": 6.517}, "sites": [["Fe", "1a", 0, 0, 0], ["Pd", "2d", "1/3", "2/3", 0.3187]], "relaxed_in": "r²SCAN", "starting_structure": "a calculated one from the Materials Project"}, "values": {"unscreened_plasma_energy_of_free_electrons_eV": 6.65, "least_unscreened_plasma_energy_over_polarisations_eV": 5.36, "polarisation_of_plasmon_and_onset": "across c", "lowest_plasmon_eV": null, "interband_onset_eV": null, "reflectance_percent": {"450 nm": 60, "550 nm": 60, "633 nm": 61, "650 nm": 62}, "permittivity_at_633_nm": {"ε1": -6.2, "ε2": 21}, "dip_in_reflectance": {"wavelength_nm": 490, "reflectance_percent": 58}, "interband_ε2": {"0.5 eV": 65, "0.75 eV": 32, "1 eV": 24, "1.25 eV": 24, "1.5 eV": 22, "2 eV": 20, "3 eV": 15, "5 eV": 5.0}, "plasmonic_quality_−ε1/ε2_at_633_nm": 0.29, "colour_CIELAB": {"L*": 82, "a*": 2, "b*": 0, "C*": 2}, "sunlight_absorbed_by_an_opaque_piece_percent": 33, "daylight_through_a_10_nm_film_percent": 22, "width_of_hyperbolic_range_eV": 0.0, "absorption_of_a_small_sphere_in_water_um2_per_um3": {"400 to 700 nm": 14, "700 to 1350 nm": 4.7}, "mean_interband_ε2_from_800_to_2500_nm": 29}, "ground_state": {"method": "r²SCAN", "program": "dft", "energy_above_hull_meV_per_atom": 51, "magnetic_order": "ferromagnetic"}, "notes_on_the_results": {"notes": ["The free electrons' plasma energy is 6.65 eV (7.2 across c and 5.4 along c). The plasmon is given for light polarised across c, where the crystal conducts best. That polarisation's ε₁ first rises through zero at 8.11 eV, but with an ε₂ of 2.0 that is too damped to count as a plasmon. With such a loss a zero counts only if its width is under a fifth of its energy, and this one's width is 2.86 eV. That polarisation has no plasmon up to 24 eV.", "For light polarised across c, the ε₂ of the transitions between bands is already over 1 at 0.3 eV, the lowest energy that is looked at, so no onset is given.", "At 633 nm, by axis, ε is −9.5 + 21i across c and 0.24 + 22i along c. Depending on the polarisation, it reflects 64% across c and 55% along c, a contrast of 9 points.", "The absorption of a small sphere of it in water has no strong, clear peak between 0.5 and 5 eV, but rises to 103 μm² per μm³ by 5 eV. The sphere's plasmon needs ε₁ near −3.5 and a small ε₂.", "From 1.56 eV to 2.75 eV, ε₁ is negative for one polarisation and positive for another. But to count as hyperbolic it has to be larger in size than ε₂ in both, and no such range is 0.05 eV wide. Within that stretch it comes nearest at 2.52 eV, where ε is −6.9 + 16i across c and 3.5 + 22i along c.", "The remaining notes are on the crystal's structure and ground state.", "The crystal lies 51 meV per atom above another structure of this formula, one from Alexandria in space group I4/mmm."]}, "run_times": {"this_property": ["r²SCAN single point with independent-particle optics (3 atoms, 5,760 k-points, 59 bands, k·p interpolation between the k-points, spin-polarised): 2.4 min on 4 vCPUs (AMD EPYC)."]}}